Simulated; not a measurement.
{"formula": "Sr2CoUO6", "space_group": "P2_1/c", "property": "altermagnetism and spin splitting", "method": {"name": "r²SCAN+U (U = 2.3 eV on Co and 1 eV on uranium)", "program": "dft", "known_error": "Its classing of a given order agreed with a second analysis for all 137 antiferromagnets in our tests, and r²SCAN overstated the largest splitting by 40% in the one metal that we set against photoemission (Yang et al., arXiv:2405.12575)."}, "notes": ["These values belong to the calculated collinear order, which may well not be the real one, and another order would have others.", "A mean splitting is over a k-mesh with points where symmetry allows no splitting, which in our tests made it typically 5% too low, and can hide most of a small one.", "The remaining notes are on the crystal's structure and ground state.", "In our tests on oxides, the gap in r²SCAN with a U missed measured ones by 0.5 eV on average, and was about as often too wide as too narrow.", "With spin–orbit coupling a gap in r²SCAN+U is usually too narrow, so it needn't be nearer the real one than the gap without.", "r²SCAN+U can choose the wrong magnetic order, or give one to a crystal that really has none."], "values": {"is_altermagnet": true, "largest_spin_moment_within_a_sphere_μB": 2.61, "wave_type": "d", "mean_splitting_in_the_top_1_eV_of_filled_states_eV": 0.02, "mean_splitting_in_the_bottom_1_eV_of_empty_states_eV": 0.005, "largest_splitting_in_those_filled_states_eV": 0.102, "is_clearly_below_other_sorts_of_order": false, "best_other_order_less_best_altermagnet_meV_per_magnetic_atom": -0.1}, "structure": {"cell": {"a": 5.793, "b": 5.839, "c": 10.008, "beta": 125.15}, "sites": [["Sr", "4e", 0.2402, 0.0365, 0.7486], ["Co", "2a", 0, 0, 0], ["U", "2d", 0.5, 0, 0.5], ["O", "4e", 0.1773, 0.2111, 0.4618], ["O", "4e", 0.2476, 0.7164, 0.4578], ["O", "4e", 0.3285, 0.0203, 0.252]], "relaxed_in": "r²SCAN+U (U = 2.3 eV on Co and 1 eV on uranium)", "starting_structure": "a calculated one from the Materials Project"}, "ground_state": {"method": "r²SCAN+U", "program": "dft", "energy_above_hull_meV_per_atom": 12, "magnetic_order": "antiferromagnetic"}, "notes_on_the_results": {"notes": ["In the calculated order, spins are opposed in 2/3 of the Co–Co pairs at 5.79 Å and in all at 5.81 Å. The real crystal's pattern can be another.", "It is an altermagnet, of d-wave type. No translation or inversion takes one spin's atoms to the other's, but a twofold screw rotation does. So the two spins' bands are split, with a sign that changes across two surfaces through Γ. Of the orders that were searched, the best that isn't an altermagnet lies within 0.5 meV per Co of it, which is too close to rank. That compares the best order of each sort on the structure and k-points of the search's rougher runs, and so leaves out what each gains by relaxing. The two oppose about the same shares of the near pairs of spins, so a list of orders by those shares may show them as one. An order that alternates from cell to cell is no altermagnet. For each of the 7 distinct ways to double the cell, the one that is most like this order was also run, with no atom moved from this order's own relaxed structure. The lowest of those, which alternates across the (1 1 −1) planes, lies within 0.5 meV per Co of it, which is too close to rank. The energy that is given for the best other order counts the lowest of the doubled cells too.", "The splittings leave out spin–orbit coupling, and are between each band and the same band of the other spin at its k-point. The largest splitting found in the top 1 eV of the filled states is 0.10 eV, between −0.43 and −0.33 eV from the valence top, at a point near k = (0.1, 0.3, −0.48). Bands are paired in order of energy, which understates a splitting where they cross. Here k is in the reciprocal axes of the conventional cell."]}, "run_times": {"this_property": ["r²SCAN+U single point, 8 runs (spin-polarised): from 29 s (20 atoms, 64 k-points) to 2.0 min (40 atoms, 32 k-points) on 16 vCPUs (AMD EPYC), summing to 9.6 min."]}}